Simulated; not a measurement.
{"conductor": "RuAl (CsCl type)", "space_group": "Pm-3m (221)", "shape": "a free-standing wire along [111]", "atoms_in_the_bare_cut's_repeat": "Al3Ru3", "nominal_diameter_nm_at_r²SCAN's_lattice": 0.44, "series": ["The wires of RuAl (CsCl type) along [111]"], "about": "The ballistic conductance counts the channels that are open along the current, with the atoms at rest. It's the most that this perfect periodic structure could pass, with ideal contacts, and isn't a resistivity: a real line conducts far less once it's longer than a mean free path, and roughness can scatter its surface's states most.", "method": "Plane-wave PAW DFT in VASP, in r²SCAN, PBEsol and RPBE, at 450 eV, with the datasets Al and Ru_pv, about 11 Å of vacuum and no dipole correction. The structure is r²SCAN's, and in PBEsol and RPBE it's scaled evenly to that method's own bulk volume, without being relaxed again. The self-consistent run, which gives the work function, has a Gaussian smearing of 0.06 eV, and k-points that span 60 Å or more. In its fixed potential we took the bands and their slopes at 57 k-points in r²SCAN, on a mesh that is 5 times as fine near the Fermi level. Our own script then continued each level linearly across its cell of that mesh, found the chemical potential at 300 K, and averaged the number of open channels over the electrons' energies. The bulk's values are calculated likewise, along the same direction. The nominal diameter and cross-section are those of a cylinder that holds the conductor's atoms at the bulk's mean volume for an atom. The excess energy is at 0 K, over as much of the bulk crystal as its atoms make. 1 fΩ m² is 10⁻¹⁵ Ω m², and one quantum is 77.5 µS.", "structure_found_by": "Of the round cuts of about this diameter through the crystal, we took the one that breaks the fewest bonds for its girth and keeps near the formula, by a count of bonds and not by DFT. It keeps r²SCAN's bulk lattice along its axis, in the shortest repeat. PBEsol relaxed all its atoms, both as cut and from a shaken start with no symmetry. The shaken one ended no lower, to within 4 meV, so r²SCAN then relaxed the other. Longer repeats and other packings weren't searched, so it needn't be the lowest form, and a real wire might reconstruct or break up. r²SCAN's relaxation has 0.1 eV of smearing, and k-points that span 40 Å or more. With those it also tried a start with parallel moments and one with mixed signs. The cell is 0.086 eV lower with moments, so it was relaxed again with them. r²SCAN's final run at that structure had a largest moment of 0.92 μB and a conductance along [111] of 0.952 per fΩ m². Another start ended in a different state, 2.3 meV lower, with a largest moment of 1.00 μB. We then relaxed the wire once more from that start, with k-points that span 150 Å and the final run's smearing, and with each stage taking the last one's density. On those k-points it ended 10 meV below the earlier structure, which wasn't relaxed again, and on the final run's it lay 15 meV below the first state. The results are all at this last structure, where the other methods start from its moments, and take a start from larger ones only if it ends over 3 meV lower. Another magnetic order may be lower still.", "tests": "Our sums gave free electrons' exact conductance within 1% in one, two and three dimensions, but they can miscount at a node or a small gap, usually upwards, unless the mesh there is very fine. Several metals' bulk conductances are within about 1% of those that a second code, our DFT code, gave by another method, and CoSi's and CuAl2's within 3%. A finer mesh moved most tested bulks' by at most about 1%. In six wires, of Cu, Ru, Mo, NiAl, CoSi and NbAs, a cutoff of 600 eV, 5 Å more vacuum or denser k-points in the self-consistent run moved r²SCAN's conductance by at most 1.3%, its excess energy by 0.2% and its work function by 0.09 eV (2%). Two other settings matter more. ", "lab_check": "The conductance hasn't been checked against measurements. The work functions missed our check, on 24 clean faces of ten elements, in films of 1.5 nm or more, against Derry, Kern and Worth's recommended values (as arXiv:1902.07811 quotes them). On average r²SCAN's were 0.28 eV (5.9%) off, PBEsol's 0.20 eV (4.2%) and RPBE's 0.41 eV (8.7%), mostly too low, where our mark was 5%. Their changes between faces were 38 to 43% off, against a mark of 35%, though about 89% had the right sign.", "doubts": ["Some of these results are doubtful; see the notes after them."], "results": {"r²SCAN": {"ballistic_conductance_along": {"[111]": {"in_quanta_of_2e2_over_h": 1.49, "per_area_of_the_cross_section_per_fOhm_m2": 0.747, "the_bulk's_per_fOhm_m2": 1.39, "over_the_bulk's": 0.538, "quanta_with_the_chemical_potential_shifted_by_eV": {"-0.2": 1.77, "-0.1": 1.09, "+0.1": 2.16, "+0.2": 2.01}, "percent_in_the_up_spin": 7, "conductivity_over_the_bulk's_if_all_states_had_one_lifetime": 0.421}}, "density_of_states_at_the_chemical_potential_per_eV_and_atom_of_the_conductor": 0.446, "the_bulk's_density_of_states": 0.773, "work_function_eV": 4.59, "excess_energy_eV_per_atom": 2.018, "excess_energy_per_nominal_surface_J_m2": 2.7, "moments_in_the_atoms'_spheres_muB": {"least": -0.04, "most": 1.05, "sum": 3.03}}, "PBEsol": {"lengths_scaled_by": 0.9978, "ballistic_conductance_along": {"[111]": {"in_quanta_of_2e2_over_h": 2.07, "per_area_of_the_cross_section_per_fOhm_m2": 1.04, "the_bulk's_per_fOhm_m2": 1.39, "over_the_bulk's": 0.75, "quanta_with_the_chemical_potential_shifted_by_eV": {"-0.2": 3.47, "-0.1": 2.53, "+0.1": 2.17, "+0.2": 2.13}, "percent_in_the_up_spin": 49, "conductivity_over_the_bulk's_if_all_states_had_one_lifetime": 0.508}}, "density_of_states_at_the_chemical_potential_per_eV_and_atom_of_the_conductor": 0.677, "the_bulk's_density_of_states": 0.794, "work_function_eV": 4.56, "excess_energy_eV_per_atom": 2.099, "excess_energy_per_nominal_surface_J_m2": 2.82, "moments_in_the_atoms'_spheres_muB": {"least": -0.02, "most": 0.7, "sum": 2.04}}, "RPBE": {"lengths_scaled_by": 1.0125, "ballistic_conductance_along": {"[111]": {"in_quanta_of_2e2_over_h": 2.05, "per_area_of_the_cross_section_per_fOhm_m2": 1.01, "the_bulk's_per_fOhm_m2": 1.35, "over_the_bulk's": 0.745, "quanta_with_the_chemical_potential_shifted_by_eV": {"-0.2": 3.29, "-0.1": 2.5, "+0.1": 1.82, "+0.2": 2.0}, "percent_in_the_up_spin": 46, "conductivity_over_the_bulk's_if_all_states_had_one_lifetime": 0.53}}, "density_of_states_at_the_chemical_potential_per_eV_and_atom_of_the_conductor": 0.836, "the_bulk's_density_of_states": 0.855, "work_function_eV": 4.45, "excess_energy_eV_per_atom": 1.745, "excess_energy_per_nominal_surface_J_m2": 2.28, "moments_in_the_atoms'_spheres_muB": {"least": -0.03, "most": 0.79, "sum": 2.28}}, "PBEsol+SOC": {"no_result": "It's magnetic in PBEsol, and we added spin–orbit coupling only where there are no moments."}}, "agreement_on_the_conductance_per_area": {"[111]": {"range_across_methods_as_percent_of_their_mean": 32, "it_is": "below the bulk's in every method"}}, "inside_the_wire": {"about": "In r²SCAN. The shares of the conductance along [111] weigh each state by its projections on the atoms' spheres, which favour d orbitals.", "a_bond_joins_atoms_of_the_ideal_cut_within_A": 3.1, "percent_of_the_bulk's_bonds_lost": 57, "mean_change_in_a_bond's_length_percent": -2.1, "widest_distance_across_between_nuclei_A": 2.7, "percent_of_atoms_that_lost_a_bond": 100, "percent_of_the_conductance_on_those": 100}, "structure_in_r²SCAN": {"repeat_A": [[5.1668, 0.0, 0.0]], "currents'_directions": {"[111]": [1.0, 0.0, 0.0]}, "atoms_A": [["Al", 2.583, 3.45, 4.4], ["Ru", 0.0, 3.45, 4.907], ["Ru", 3.445, 4.375, 6.51], ["Al", 0.862, 4.815, 6.763], ["Ru", 1.722, 2.525, 6.51], ["Al", 4.305, 2.085, 6.763]], "their_moments_muB": [-0.04, 1.05, 1.05, -0.04, 1.05, -0.04]}, "notes_on_the_results": {"doubts": ["It has moments in r²SCAN, unlike the bulk in these runs. r²SCAN tends to overestimate a metal's moments, so they may be too large or spurious.", "In r²SCAN two starts ended in different states of the spins, and this is the lowest that we found."]}, "run_times": ["r²SCAN relaxation of a bulk crystal, in VASP (2 atoms): 20 s on 16 vCPUs (AMD EPYC).", "r²SCAN bands of a bulk crystal, in VASP (2 atoms): 431 s on 16 vCPUs (Intel Xeon).", "PBEsol relaxation of a bulk crystal, in VASP, 2 runs (2 atoms): 6 to 12 s each on 16 vCPUs (AMD EPYC, Intel Xeon).", "PBEsol bands of a bulk crystal, in VASP (2 atoms): 132 s on 16 vCPUs (Intel Xeon).", "RPBE relaxation of a bulk crystal, in VASP, 2 runs (2 atoms): 7 to 16 s each on 16 vCPUs (AMD EPYC).", "RPBE bands of a bulk crystal, in VASP (2 atoms): 176 s on 16 vCPUs (Intel Xeon).", "PBEsol bands with spin–orbit coupling of a bulk crystal, in VASP (2 atoms): 924 s on 16 vCPUs (AMD EPYC).", "PBEsol relaxation of a wire, in VASP, 2 runs (6 atoms): 73 to 74 s each on 16 vCPUs (AMD EPYC).", "r²SCAN relaxation of a wire, in VASP, 2 runs (6 atoms): 92 to 132 s each on 16 vCPUs (AMD EPYC, Intel Xeon).", "r²SCAN single point of a wire, in VASP, 7 runs (6 atoms): 94 to 470 s each on 16 vCPUs (AMD EPYC, Intel Xeon).", "r²SCAN relaxation of a wire, in VASP, which ended unfinished (6 atoms): 541 s on 16 vCPUs (Intel Xeon).", "r²SCAN bands of a wire, in VASP (6 atoms): 1,075 s on 16 vCPUs (Intel Xeon).", "r²SCAN single point of a bulk crystal, in VASP (2 atoms): 97 s on 16 vCPUs (AMD EPYC).", "PBEsol bands of a wire, in VASP, 2 runs (6 atoms): 263 to 489 s each on 16 vCPUs (Intel Xeon).", "PBEsol single point of a wire, in VASP, 2 runs (6 atoms): 42 to 68 s each on 16 vCPUs (AMD EPYC).", "PBEsol single point of a bulk crystal, in VASP (2 atoms): 22 s on 16 vCPUs (AMD EPYC).", "RPBE bands of a wire, in VASP, 2 runs (6 atoms): 272 to 542 s each on 16 vCPUs (AMD EPYC, Intel Xeon).", "RPBE single point of a wire, in VASP, 2 runs (6 atoms): 41 to 112 s each on 16 vCPUs (AMD EPYC).", "RPBE single point of a bulk crystal, in VASP (2 atoms): 40 s on 16 vCPUs (Intel Xeon).", "r²SCAN relaxation and then bands of a wire, in VASP (6 atoms): 1,398 s on 16 vCPUs (AMD EPYC)."]}